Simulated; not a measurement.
{"formula": "La3Au4Al2", "space_group": "C2/m", "property": "surface energy and work function", "of": {"face": "(2 0 -1)", "termination": "La, with Au at 0.36 Å beneath it as cut"}, "method": {"name": "r²SCAN on a slab", "program": "dft", "known_error": "In our r²SCAN tests, work functions were 0.2 eV too low on average and up to 0.7 (37 faces of 16 crystals), and five elements' mean surface energies within 21% of measurement; compounds' are untested."}, "notes": ["The surface stress is rough: in our test on one face of a metal, it went from 0.8 to 1.9 N/m with the mesh and the thickness.", "The cut breaks 20.6 La–Au (3.17 to 3.56 Å), 7.7 Au–Au (2.91 to 3.16 Å), 5.1 La–Al (3.33 Å) and 2.6 La–La (3.54 Å) bonds per nm², for the two new faces together.", "The slab is bare and stoichiometric. A learned potential (PET-OMat) chose its cut and starting positions, from which r²SCAN relaxed it. A reconstruction may have been missed, and no other thickness was tried.", "The values leave out spin–orbit coupling."], "caution": "Some of these results are doubtful; see the notes after them.", "values": {"surface_energy_J_per_m2": 1.06, "work_function_eV": 2.63, "tensile_surface_stress_averaged_over_directions_N_per_m": -0.4, "outer_atoms_move_out_from_slab_middle_A": {"La": -0.4}}, "structure": {"cell": {"a": 11.395, "b": 4.599, "c": 8.908, "beta": 113.46}, "sites": [["La", "2a", 0, 0, 0], ["La", "4i", 0.366, 0, 0.3107], ["Au", "4i", 0.095, 0, 0.4101], ["Au", "4i", 0.2851, 0, 0.9268], ["Al", "4i", 0.3348, 0, 0.6635]], "relaxed_in": "r²SCAN", "starting_structure": "a calculated one from the Open Quantum Materials Database", "slab": {"atoms": 27, "thickness_A": 16.5, "surface_cell": {"a": 4.6, "b": 8.76, "gamma": 74.8}}}, "ground_state": {"method": "r²SCAN", "program": "dft", "energy_above_hull_meV_per_atom": 4, "magnetic_order": "none"}, "notes_on_the_results": {"notes": ["Relaxing forms new Au–Al bonds of 2.83 Å.", "It moves Al atoms by up to 1.1 Å, so the values are of a face that has rearranged, and may no longer end as it was cut."]}, "run_times": {"this_property": ["The learned potential PET-OMat, first guess at the structure, which DFT may not use (9 atoms): 9 s on 4 vCPUs (AMD EPYC).", "The learned potential PET-OMat, screening and relaxations of candidate slabs, 3 runs (at most 112 atoms): from 37 s (1 face) to 3.6 min (16 faces) on 16 vCPUs (AMD EPYC), summing to 5.1 min.", "r²SCAN relaxation in a fixed cell, 3 runs (cell with vacuum, 6 steps): from 36 s (18 atoms, 64 k-points) to 2.6 min (27 atoms, 64 k-points) on 16 vCPUs, summing to 4.2 min.", "r²SCAN single point, 6 runs: from 49 s (9 atoms, 1,152 k-points) to 2.0 min (45 atoms, 35 k-points, cell with vacuum) on 16 vCPUs (Intel Xeon), summing to 7.7 min.", "Together these used 4.5 vCPU-hours.", "These runs were for 3 cuts of its faces together."]}}